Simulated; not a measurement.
{"formula": "RbCuCl4", "space_group": "C2/c", "property": "electric field gradients and quadrupole couplings", "method": {"name": "r²SCAN+rVV10", "program": "dft", "known_error": "In our tests on 74 crystals, 83 quadrupole couplings of various elements lay typically 10% from the measured ones, and within 25% four times in five, though small ones can be far off."}, "notes": ["The gradients are for atoms at rest. Vzz is the tensor's principal value of largest size. A coupling is the size of eQVzz/h, for the isotope's tabulated quadrupole moment Q (Stone, IAEA, INDC(NDS)-0833, 2021). A site's number counts its element's sites in the structure's order."], "caution": "The crystal's structure or ground state is in some doubt; see the notes after the results.", "values": {"sites": {"Rb": {"Vzz_1e21_V_per_m2": 1.67, "asymmetry": 0.61, "isotope": "87Rb", "quadrupole_coupling_size_MHz": 5.39, "highest_NQR_line_MHz": 2.86}, "Cu": {"Vzz_1e21_V_per_m2": -13.8, "asymmetry": 0.03, "Vzz_axis": "at 89° to its shortest bond (to Cl)", "isotope": "63Cu", "quadrupole_coupling_size_MHz": 73.4, "highest_NQR_line_MHz": 36.7}, "Cl1": {"Vzz_1e21_V_per_m2": 25.4, "asymmetry": 0.16, "isotope": "35Cl", "quadrupole_coupling_size_MHz": 50.1, "highest_NQR_line_MHz": 25.1}, "Cl2": {"Vzz_1e21_V_per_m2": 26.8, "asymmetry": 0.16, "isotope": "35Cl", "quadrupole_coupling_size_MHz": 53.0, "highest_NQR_line_MHz": 26.6}}}, "structure": {"cell": {"a": 13.415, "b": 5.994, "c": 7.861, "beta": 104.06}, "sites": [["Rb", "4e", 0, 0.1516, 0.25], ["Cu", "4c", 0.25, 0.25, 0], ["Cl", "8f", 0.0916, 0.3583, 0.9253], ["Cl", "8f", 0.2026, 0.0444, 0.623]], "relaxed_in": "r²SCAN+rVV10", "starting_structure": "a calculated one, made by putting other elements into a structure from the Materials Project or the Crystallography Open Database and relaxing it with the learned potential PET-OMat"}, "ground_state": {"method": "r²SCAN+rVV10", "program": "dft", "energy_above_hull_meV_per_atom": 28, "magnetic_order": "none"}, "notes_on_the_results": {"notes": ["Among the atoms of Cu, Vzz lies along 2 different directions.", "By Löwdin's projections, Cu's d orbitals hold 9.35 electrons, and dxy + dx²−y² − (dxz + dyz)/2 − dz² is −0.56, with z along the axis of Vzz. These counts move charge from anions to cations, so they compare only between sites with like neighbours, and to about 0.03 electron. A positive imbalance makes Vzz more positive, but uneven p orbitals, which aren't counted, often outweigh it.", "The remaining notes are on the crystal's structure and ground state.", "The crystal's relaxation moved far from the starting structure.", "At its size, the gap in r²SCAN+rVV10 is typically 20 to 40% too narrow, by our tests, and can be under half the real one."]}, "run_times": {"this_property": ["r²SCAN+rVV10 single point with electric field gradients (12 atoms, 162 k-points): 9 s on 16 vCPUs (AMD EPYC).", "r²SCAN+rVV10 single point (12 atoms, 162 k-points): 23 s on 16 vCPUs (Intel Xeon).", "Together these used 8.5 vCPU-minutes."]}}